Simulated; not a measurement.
{"formula": "Ba(IO3)2·H2O", "space_group": "C2/c", "property": "relaxed structure and ground state", "method": {"name": "HSEsol", "program": "dft", "in_general": "The crystal is relaxed with density functional theory in a plane-wave PAW code, using HSEsol, a hybrid of PBEsol with a quarter of exact exchange at short range, with spin. DFT starts from a learned potential's guess (PET-MAD or PET-OMat) where that lies near the starting structure, and from the starting structure too where the guess goes far. A few collinear magnetic orders are tried wherever a moment survives, and the relaxation keeps the starting symmetry unless such an order lowers it. All this is at 0 K, for perfectly ordered crystals, without zero-point energy, spin–orbit coupling, a Hubbard U or long-range dispersion forces. Here r²SCAN relaxes each crystal first and searches its magnetic orders. HSEsol then relaxes it again on a coarser k-mesh, and its energy is corrected to the usual mesh by the change that r²SCAN shows between the two. In HSE06, where we tested it, that leaves an error of about 2 meV per atom in an insulator, and up to 20 in a metal. Where both functionals give a crystal no moments and a gap of over 0.15 eV, and r²SCAN shows that the coarser mesh displaces its structure, that is corrected in the same way.", "caveats": ["HSEsol keeps HSE06's screening length, which HSE06's authors chose partly by its agreement with 13 solids' measured band gaps, and this crystal may have been among them."]}, "values": {"volume_Å3_per_atom": 14.45, "density_g_per_cm3": 4.84, "formation_energy_eV_per_atom": -1.079, "band_gap_eV": 5.21, "least_direct_gap_eV": 5.26, "magnetic_order": "none"}, "structure": {"cell": {"a": 13.078, "b": 7.961, "c": 8.846, "beta": 131.15}, "sites": [["Ba", "4e", 0, 0.1392, 0.25], ["H", "8f", 0.0327, 0.2623, 0.865], ["I", "8f", 0.1832, 0.4645, 0.6937], ["O", "4e", 0, 0.8069, 0.25], ["O", "8f", 0.082, 0.346, 0.0866], ["O", "8f", 0.1508, 0.0528, 0.6373], ["O", "8f", 0.1823, 0.4084, 0.4965]], "relaxed_in": "HSEsol", "starting_structure": "a measured one from the Crystallography Open Database", "before_relaxation": {"space_group": "C2/c", "cell": {"a": 13.169, "b": 7.987, "c": 9.048, "beta": 131.23}, "sites": [["Ba", "4e", 0, 0.1412, 0.25], ["H", "8f", 0.0321, 0.26, 0.8604], ["I", "8f", 0.1882, 0.4663, 0.6974], ["O", "4e", 0, 0.8015, 0.25], ["O", "8f", 0.0892, 0.343, 0.0969], ["O", "8f", 0.145, 0.0503, 0.6326], ["O", "8f", 0.1864, 0.4098, 0.5028]]}}, "measured": ["Measured at an unlisted temperature: a = 13.169 Å, b = 7.987 Å, c = 9.048 Å and β = 131.23° (Kellersohn et al., Acta Crystallographica B, 1992; COD 2100756). The relaxed volume is 3.1% smaller. In the measured cell, the relaxed fractional coordinates put every atom within 0.09 Å of its measured place."], "notes_on_the_results": {"notes": ["Relaxed Ba(IO₃)₂·H₂O: space group C2/c, 24 atoms in the primitive cell, 14.45 Å³ per atom, 4.84 g/cm³", "Neighbours: Ba has 11 O at 2.65 to 3.19 Å. H has 1 O at 0.97 Å, and faces 1 O at 1.74 Å (O–H···O 167°). I has 3 O (1 at 1.78, 1 at 1.79 and 1 at 1.81 Å) [IO₃ trigonal pyramid]. O1 has 2 H at 0.97 Å (111° apart) and 1 Ba at 2.65 Å. O2 has 1 H at 1.74 Å on another atom, 1 I at 1.81 Å and 1 Ba at 2.83 Å. O3 has 1 I at 1.78 Å and 2 Ba at 2.68 and 3.13 Å. O4 has 1 I at 1.79 Å and 2 Ba at 2.86 and 3.19 Å.", "Formation energy: −1.079 eV per atom, from bcc Ba (space group Im-3m), H₂ molecules, solid I₂ (space group Cmce) and O₂ molecules.", "Magnetism: no moments.", "r²SCAN had relaxed the crystal to 14.99 Å³ per atom.", "Band gap (HSEsol): 5.21 eV, indirect, from Γ to the zone-boundary point k = (0.5, 0.5, 0). The least direct gap is 5.26 eV, at the zone-boundary point k = (0.5, 0.5, 0). On this structure r²SCAN's gap is 4.31 eV, from a point near k = (0, 0.43, 0) to the zone-boundary point k = (0.5, 0.5, 0), and its least direct gap is 4.36 eV. Here k is in the reciprocal axes of the conventional cell."]}, "run_times": {"this_calculation": ["r²SCAN single point, 2 runs (24 atoms): 5 s (2×2×2 k-mesh) and 21 s (3×3×3 k-mesh, spin-polarised) on 4 vCPUs (AMD EPYC).", "r²SCAN single point, 2 runs (24 atoms): 12 s (108 k-points) and 14 s (5×5×5 k-mesh) on 16 vCPUs.", "r²SCAN relaxation (24 atoms, 3×3×3 k-mesh, 8 steps): 13 s on 16 vCPUs (AMD EPYC).", "HSEsol relaxation (24 atoms, 2×2×2 k-mesh, 13 steps): 5.1 min on 16 vCPUs (AMD EPYC).", "r²SCAN single point with band energies (24 atoms, 3×3×3 k-mesh, bands at 70 k-points): 14 s on 16 vCPUs (Intel Xeon).", "r²SCAN single point with band energies, 2 runs (24 atoms, 3×3×3 k-mesh): 8 s (bands at 15 k-points) and 9 s (bands at 16 k-points) on 4 vCPUs (AMD EPYC).", "HSEsol single point with band energies (24 atoms, 16 k-points, bands at 2 k-points): 86 s on 16 vCPUs (Intel Xeon).", "Together these used 2.0 vCPU-hours."]}}